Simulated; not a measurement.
{"material": "amorphous In₃₅Sn₃₅Mg₃₀ oxide", "family": "amorphous oxide semiconductors", "design": {"base": "In", "second": "Mg", "second_percent": 30, "third": "Sn", "third_percent": 35, "fourth": null, "fourth_percent": 0}, "nominal_atomic_percent": {"In": 13.86, "Mg": 11.88, "O": 60.4, "Sn": 13.86}, "method": "One cell of this glass, which learned potentials quenched from the melt and DFT then relaxed. One cell's values scatter about the glass's. Springs kept the hot anions from pairing. So fast a quench leaves more disorder than a real glass has, and the composition may really crystallise or unmix. VASP then calculated the cells in r²SCAN+rVV10 at one k-point, without spin. A cell counts as relaxed if no force is over 0.15 eV/Å. A learned potential proposes how the ions follow a strain or a field, and directions in which it slides are pinned. That can leave one cell's modulus a fifth too high. The moduli are Voigt's averages, an upper bound. Neighbours are counted within 1.32 times the cation's usual distance to its three nearest anions, and their means are over the cations. The mean bond length averages each kind of bond's median. The formation energy is from the elements' crystals and molecules, whose runs had their own cutoff and k-meshes, with no correction. The electrons' responses are plain r²SCAN's. The spectrum is of independent electrons on a finer mesh, with the empty bands raised by HSE06's shift. Tauc's line is fitted where α is 30,000 to 200,000 per cm, and no gap is given where it ends well below the cells' lowest transitions. The index is at 633 nm, from ε∞ in a finite field, with that spectrum's dispersion.", "check_against_measurements": {"summary": "Against measurements on dense films and bulk glasses of oxides and oxynitrides, this method's mean error, and its root-mean-square error in a change, were: density 1% low and 5% (45 cases); Young's modulus 18% low and 21% (29 cases); index 1% high and 3% (34 cases); dielectric constant κ 3% low and 37% (76 cases); Tauc gap 13% low and 23% (31 cases, and 1 with no value). Over amorphous materials of all sorts, they were 1% high and 2% for 50 bond lengths, and 1% high and 13% for 53 coordination numbers. No formation energy or thermal conductivity was compared.", "properties": {"density": {"bar": "met", "least_change_taken_as_resolved": "12%"}, "Young's modulus": {"bar": "missed, with an error in a change of 21% (23% among films), against a bar of 11% and 64% for predicting no change", "least_change_taken_as_resolved": "26%"}, "refractive index": {"bar": "missed, with an error in a change of 4.1% among films, against a bar of 3.5% and 19% for predicting no change", "least_change_taken_as_resolved": "7%"}, "dielectric constant κ": {"bar": "missed, with an error in a change of 37% (45% among films), against a bar of 15% and 90% for predicting no change", "least_change_taken_as_resolved": "57%"}, "mean bond length": {"bar": "missed, with an error in a change of 2.7% among films, against a bar of 2% and 22% for predicting no change", "least_change_taken_as_resolved": "4%"}, "mean coordination number": {"bar": "missed, with an error in a change of 13% (15% among films), against a bar of 10% and 69% for predicting no change", "least_change_taken_as_resolved": "17%"}}}, "atoms_in_the_cell": {"In": 14, "Mg": 12, "O": 61, "Sn": 14}, "density_g_per_cm3": 5.973, "youngs_modulus_gpa": 129.975, "mean_coordination": 5.55, "mean_bond_length_angstrom": 2.096, "formation_energy_ev_per_atom": -2.068, "bulk_modulus_gpa": 121.311, "shear_modulus_gpa": 49.18, "failures": [], "structure_from_the_learned_potential": {"cubic_cell_side_angstrom": 10.804, "positions_angstrom": {"In": [[4.188, 10.251, 0.242], [7.055, 5.181, 3.233], [7.07, 7.936, 5.194], [4.425, 7.807, 1.999], [9.115, 4.627, 6.163], [8.647, 5.872, 9.032], [2.134, 0.731, 2.614], [1.86, 10.085, 8.612], [6.552, 8.216, 9.065], [1.17, 8.367, 1.229], [5.388, 10.779, 3.675], [5.925, 5.092, 10.774], [10.294, 1.497, 8.13], [1.383, 6.963, 7.249]], "Mg": [[8.569, 7.628, 1.131], [6.687, 3.508, 8.052], [10.674, 0.892, 0.528], [10.191, 2.778, 4.134], [4.152, 4.585, 2.471], [5.537, 2.374, 1.556], [9.625, 8.816, 6.401], [5.778, 5.786, 6.538], [4.811, 2.669, 5.116], [7.314, 2.395, 3.605], [1.969, 4.801, 5.128], [1.801, 8.665, 4.412]], "O": [[5.907, 0.778, 10.538], [1.472, 1.795, 0.91], [10.207, 8.129, 0.099], [5.316, 3.919, 6.603], [8.803, 1.361, 0.653], [2.902, 5.582, 6.73], [10.298, 2.822, 9.729], [2.868, 3.04, 5.957], [9.39, 2.448, 6.488], [4.807, 2.918, 8.984], [6.661, 1.043, 2.393], [0.3, 8.698, 7.792], [10.773, 4.684, 4.706], [10.434, 5.256, 7.838], [7.526, 4.008, 9.774], [8.573, 6.684, 2.908], [1.289, 6.903, 5.145], [6.071, 6.258, 4.685], [2.414, 4.501, 3.248], [8.189, 9.713, 5.159], [0.24, 10.385, 2.034], [10.602, 8.848, 4.415], [7.045, 1.616, 7.784], [8.55, 7.891, 8.203], [0.974, 1.344, 4.299], [8.305, 9.441, 2.12], [4.915, 8.258, 10.471], [7.33, 6.734, 10.488], [4.418, 3.714, 0.702], [2.591, 9.728, 5.783], [1.81, 4.342, 0.335], [10.2, 3.445, 2.128], [5.446, 3.44, 3.407], [2.653, 9.111, 2.681], [9.184, 10.587, 7.441], [3.691, 1.09, 4.122], [2.857, 6.858, 0.984], [9.044, 6.939, 5.702], [8.241, 3.878, 4.408], [6.399, 1.345, 5.065], [3.873, 1.18, 1.407], [0.489, 6.651, 2.403], [5.27, 9.096, 4.84], [1.29, 0.852, 7.376], [5.83, 7.679, 7.053], [5.455, 6.008, 1.922], [3.362, 0.713, 9.515], [1.576, 6.372, 9.25], [4.204, 0.646, 6.812], [2.144, 3.316, 8.872], [8.973, 1.194, 4.106], [2.367, 9.135, 10.459], [0.016, 10.769, 9.643], [7.876, 9.525, 10.206], [7.262, 3.763, 1.577], [5.587, 9.881, 8.245], [5.475, 9.583, 1.886], [3.106, 8.336, 8.005], [7.522, 5.176, 7.382], [9.88, 5.199, 10.734], [4.55, 5.661, 9.154]], "Sn": [[7.365, 10.759, 0.881], [9.555, 10.231, 3.444], [3.003, 2.515, 10.659], [0.908, 4.727, 2.013], [0.635, 4.569, 9.512], [8.879, 3.405, 0.428], [9.668, 9.175, 9.275], [3.631, 4.017, 7.695], [5.275, 1.007, 8.544], [8.017, 0.862, 6.135], [10.246, 6.691, 4.127], [2.405, 1.04, 5.748], [3.319, 7.189, 9.818], [4.421, 9.271, 6.678]]}}, "structure_relaxed_by_dft": {"cubic_cell_side_angstrom": 10.804, "positions_angstrom": {"In": [[4.184, 10.247, 0.252], [7.051, 5.183, 3.225], [7.067, 7.946, 5.189], [4.438, 7.801, 2.002], [9.121, 4.631, 6.164], [8.648, 5.876, 9.031], [2.135, 0.731, 2.621], [1.859, 10.092, 8.617], [6.552, 8.21, 9.062], [1.168, 8.371, 1.229], [5.375, 10.786, 3.668], [5.922, 5.085, 10.766], [10.29, 1.502, 8.132], [1.379, 6.968, 7.252]], "Mg": [[8.576, 7.61, 1.131], [6.69, 3.503, 8.047], [10.678, 0.899, 0.53], [10.191, 2.773, 4.134], [4.151, 4.586, 2.469], [5.54, 2.366, 1.55], [9.621, 8.822, 6.411], [5.794, 5.784, 6.522], [4.812, 2.677, 5.113], [7.317, 2.399, 3.606], [1.963, 4.797, 5.135], [1.81, 8.659, 4.407]], "O": [[5.903, 0.779, 10.543], [1.478, 1.805, 0.917], [10.21, 8.117, 0.09], [5.314, 3.922, 6.603], [8.802, 1.355, 0.645], [2.891, 5.583, 6.734], [10.304, 2.825, 9.736], [2.861, 3.041, 5.966], [9.383, 2.458, 6.492], [4.809, 2.917, 8.981], [6.667, 1.043, 2.394], [0.299, 8.7, 7.798], [10.775, 4.681, 4.696], [10.441, 5.257, 7.839], [7.526, 4.0, 9.77], [8.573, 6.682, 2.909], [1.288, 6.901, 5.144], [6.059, 6.273, 4.666], [2.416, 4.492, 3.254], [8.191, 9.716, 5.162], [0.248, 10.392, 2.034], [10.609, 8.845, 4.403], [7.039, 1.609, 7.778], [8.55, 7.891, 8.2], [0.967, 1.339, 4.306], [8.328, 9.435, 2.109], [4.919, 8.261, 10.47], [7.328, 6.731, 10.49], [4.416, 3.709, 0.705], [2.589, 9.725, 5.782], [1.808, 4.351, 0.343], [10.197, 3.433, 2.126], [5.449, 3.439, 3.4], [2.665, 9.114, 2.678], [9.185, 10.592, 7.437], [3.686, 1.102, 4.129], [2.865, 6.858, 0.989], [9.043, 6.942, 5.702], [8.238, 3.886, 4.41], [6.394, 1.347, 5.065], [3.877, 1.169, 1.42], [0.483, 6.649, 2.393], [5.275, 9.112, 4.851], [1.284, 0.853, 7.377], [5.824, 7.674, 7.046], [5.457, 6.001, 1.912], [3.359, 0.716, 9.52], [1.575, 6.375, 9.256], [4.196, 0.64, 6.824], [2.138, 3.32, 8.877], [8.972, 1.198, 4.107], [2.363, 9.137, 10.461], [0.016, 10.774, 9.646], [7.871, 9.534, 10.195], [7.266, 3.754, 1.578], [5.607, 9.88, 8.23], [5.493, 9.573, 1.889], [3.107, 8.336, 8.006], [7.523, 5.175, 7.382], [9.872, 5.201, 10.738], [4.542, 5.656, 9.158]], "Sn": [[7.363, 10.751, 0.883], [9.561, 10.236, 3.442], [3.004, 2.518, 10.654], [0.902, 4.721, 2.024], [0.633, 4.578, 9.519], [8.877, 3.397, 0.426], [9.665, 9.179, 9.279], [3.627, 4.019, 7.698], [5.276, 1.001, 8.553], [8.017, 0.867, 6.131], [10.246, 6.695, 4.126], [2.403, 1.041, 5.754], [3.319, 7.188, 9.822], [4.417, 9.274, 6.679]]}}, "run_times": ["melt and quench on the learned potential PET-MAD-S 1.6 (with VASP's single points, to correct its pressure), 6 runs (101 atoms): 2,517 to 6,965 s each on 16 vCPUs (AMD EPYC, Intel Xeon).", "r²SCAN+rVV10 relaxation in VASP, 6 runs (101 atoms): 492 to 1,697 s each on 16 vCPUs (AMD EPYC, Intel Xeon).", "r²SCAN response to a field in VASP, 4 runs (101 atoms): 1,110 to 2,513 s each on 16 vCPUs (AMD EPYC, Intel Xeon).", "r²SCAN+rVV10 force constants in VASP, 4 runs (101 atoms): 788 to 1,076 s each on 16 vCPUs (AMD EPYC, Intel Xeon).", "r²SCAN+rVV10 elastic constants in VASP, 6 runs (101 atoms): 1,059 to 2,058 s each on 16 vCPUs (AMD EPYC, Intel Xeon).", "HSE06 levels in VASP, 4 runs (101 atoms): 222 to 324 s each on 16 vCPUs (AMD EPYC, Intel Xeon).", "r²SCAN optical spectrum in VASP, 4 runs (101 atoms): 954 to 2,432 s each on 16 vCPUs (AMD EPYC, Intel Xeon)."]}